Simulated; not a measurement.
{"formula": "HgZn2Te3", "space_group": "Cc", "property": "point defect", "of": {"defect": "Li on Hg's site"}, "method": {"name": "DD-RSH-CAM supercell at one k-point, with the atoms held where r²SCAN+rVV10 left them after a search in PBEsol, and corrected for its size", "program": "VASP 6.6.1, with our DFT code for the band gap and the permittivities, and pydefect 0.10.1 for the correction", "known_error": "Four deep acceptors' levels were 0.4 to 1.2 eV deeper than measured."}, "notes": ["Charges from +1 to −1 were calculated, in a supercell of 48 atoms whose images lie 11.6 Å apart. There, at one mean-value k-point, away from Γ, VASP relaxed eight defect structures with PBEsol, and then, with r²SCAN+rVV10, the best at each charge that the defect held. A relaxation stops, often at its first step in the second functional, once it is predicted to gain under 4 meV more in the first or 8 meV in the second, and that gain is counted. One that runs out of steps may have up to 50 meV left. The size correction (after Kumagai and Oba) uses a static permittivity of 13.3 to 13.6 by axis.", "Only the nearest neighbours are listed, so longer bonds may be left out.", "A shallow level's depth isn't the hybrid's own, since the model takes its mass and permittivity from the study in r²SCAN.", "The remaining notes are on the crystal's structure and ground state.", "Without spin–orbit coupling, a narrow gap in r²SCAN+rVV10 of a compound of Sb, Te, Hg or Tl can be too wide as well as too narrow.", "With spin–orbit coupling a gap in r²SCAN+rVV10 is usually too narrow, so it needn't be nearer the real one than the gap without."], "caution": "Some of these results are doubtful; see the notes after them.", "values": {"host_band_gap_eV": 1.79, "stable_charges": [0, -1], "transition_levels": [{"charges": "0/-1", "above_valence_band_eV": 0.03, "below_conduction_band_eV": 1.76, "kind": "shallow acceptor"}]}, "structure": {"cell": {"a": 7.609, "b": 13.22, "c": 7.603, "beta": 109.23}, "sites": [["Hg", "4a", 0, 0.0868, 0], ["Zn", "4a", 0.0021, 0.2538, 0.5027], ["Zn", "4a", 0.0018, 0.417, 0.0013], ["Te", "4a", 0.1088, 0.418, 0.3689], ["Te", "4a", 0.1344, 0.2604, 0.871], ["Te", "4a", 0.1372, 0.0925, 0.3911]], "relaxed_in": "r²SCAN+rVV10", "starting_structure": "a calculated one from the Alexandria database"}, "ground_state": {"method": "r²SCAN+rVV10", "program": "our DFT code", "energy_above_hull_meV_per_atom": 4, "magnetic_order": "none"}, "notes_on_the_results": {"notes": ["VASP then ran DD-RSH-CAM on two of the defect's structures and on the perfect cell, with the atoms held. Those are the states that were stable in r²SCAN or might become so, and the hybrid hasn't tested any other charge. The valence-band top is the perfect cell's highest level, moved by r²SCAN's step from its k-point to the true top, and the gap of 1.8 eV is DD-RSH-CAM's by our DFT code. These values leave out spin–orbit coupling, which narrows the ground state's gap by 0.26 eV. DD-RSH-CAM's share of exact exchange falls from 100% at short range to 11% at long range, which is the inverse of the crystal's electronic permittivity, and is half way between at 0.4 Å.", "As the Fermi level rises through the gap, the defect's charge goes from 0 to −1. (0/−1) is shallow: no deeper state of its hole was found, and a hydrogen-like model with a calculated band mass of 0.38 free-electron masses binds it by roughly 0.029 eV. No positive state was found to be stable in the gap.", "Counting from the valence-band top, the study from r²SCAN+rVV10's energies, in HSE06's gap of 1.4 eV, has (0/−1) shallow, about 0.029 eV from the valence-band top by a hydrogen-like model.", "At a charge of −1, it has 4 Te at 2.70 Å, where Hg had 4 Te at 2.81 Å.", "In DD-RSH-CAM some of the charge is in a band at a charge of 0, so that state is left out.", "These further numbers aren't settled. A state at a charge of 0 isn't counted, since some of the charge is in a band. If it is counted, then by DD-RSH-CAM's own states, at 0 and −1, (0/−1) lies 0.22 eV above the valence-band top. The energy of so spread a hole depends on the cell. At its one k-point, the perfect crystal's highest filled level lies 0.08 eV below the valence-band top, and the hole gains up to 0.18 eV by exchange with itself."]}, "run_times": {"this_property": ["Our DFT code, r²SCAN DFPT permittivity and Born charges with their ground state (12 atoms, 4×4×4 k-mesh, further k-points of its own for the field's response): 2.6 min on 16 vCPUs (AMD EPYC).", "Our DFT code, RPA@r²SCAN dielectric matrix at one q-point with its ground state (12 atoms, 1 k-point, 1,506 empty bands, 150 eV screening cutoff): 39 s on 16 vCPUs (AMD EPYC).", "Our DFT code, DD-RSH-CAM single point (12 atoms, 36 k-points): 2.0 min on 16 vCPUs (AMD EPYC).", "Our DFT code, r²SCAN single point, 2 runs (12 atoms): 9 s (3×3×3 k-mesh) and 48 s (5×5×5 k-mesh) on 4 vCPUs.", "Our DFT code, r²SCAN single point with band energies (12 atoms, 4×4×4 k-mesh, bands at 94 k-points): 43 s on 4 vCPUs (Intel Xeon 6975P-C).", "Our DFT code, r²SCAN single point with band energies (12 atoms, 4×4×4 k-mesh, bands at 5 k-points): 3 s on one H100 GPU.", "Our DFT code, HSE06 single point (12 atoms, 36 k-points): 3.5 min on 16 vCPUs (Intel Xeon).", "Our DFT code, r²SCAN single point with band energies (12 atoms, 4×4×4 k-mesh, bands at 4 k-points): 14 s on 4 vCPUs (AMD EPYC 9R45).", "Our DFT code, r²SCAN DFPT Γ-point phonons, permittivity and Born charges with their ground state (12 atoms, 4×4×4 k-mesh, further k-points of its own for the field's response): 18 min on 4 vCPUs (Intel Xeon 6975P-C).", "pydefect, finite-size charge corrections, 8 runs: 2 to 3 s each on 4 vCPUs (AMD EPYC), summing to 17 s.", "Its runs, timed or not, include those on the perfect crystal, and the semilocal search for the defect's structures."]}}